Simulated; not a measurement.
{"formula": "Ta3Al2", "space_group": "P4_132", "property": "relaxed structure and formation energy", "method": {"name": "r²SCAN", "program": "dft", "known_error": "On alloys and other crystals with few anions or none in our tests, it missed measured formation enthalpies by 0.05 eV per atom and volumes by 1.5% on average. Its competing phases and elements may have used any of our builds. Put on one zero, their energies agreed within 0.13 meV per atom in nine of ten, but about one magnetic run in fifty ended in another state."}, "notes": ["A learned potential took the relaxation's first steps, and DFT finished it. No distortion of lower symmetry was looked for, except any that an order of spins or orbitals brings, so the crystal may be unstable against one.", "The values with spin–orbit coupling rest on a further run, with no atom moved. All the others leave it out.", "The hull is built from a list of measured and predicted phases of these elements, in the same method. Most of those were relaxed by a learned potential and then loosely by DFT, which in a few left the potential's cell as it was.", "In our tests the cohesive energies of 22 transition metals missed by 0.4 eV per atom on average, and a compound carries its elements' errors in proportion.", "The states at the Fermi level are averaged over about 0.1 eV.", "The formation energy is relative to bcc Ta and fcc Al."], "caution": "Some of these results are doubtful; see the notes after them.", "structure": {"cell": {"a": 6.943}, "sites": [["Ta", "12d", 0.125, 0.2059, 0.4559], ["Al", "8c", 0.0658, 0.0658, 0.0658]], "relaxed_in": "r²SCAN", "before_relaxation": {"source": "a guess, made by putting other elements into another crystal's structure, and relaxing or resizing it with learned potentials", "space_group": "P4_132", "cell": {"a": 6.942}, "sites": [["Ta", "12d", 0.125, 0.2052, 0.4552], ["Al", "8c", 0.0656, 0.0656, 0.0656]]}}, "values": {"formation_energy_eV_per_atom": -0.304, "energy_above_hull_meV_per_atom": 8, "cohesive_energy_eV_per_atom": 6.51, "band_gap_eV": 0.0, "states_at_fermi_level_per_eV_per_atom": 0.6, "unenhanced_sommerfeld_coefficient_mJ_per_K2_per_mol_of_atoms": 1.41, "density_g_per_cm3": 11.84, "volume_Å3_per_atom": 16.73, "magnetic_order": "none", "formation_energy_with_spin_orbit_eV_per_atom": -0.312, "band_gap_with_spin_orbit_eV": 0.0, "states_at_fermi_level_with_spin_orbit_per_eV_per_atom": 0.55, "dimensions_of_bonding": 3, "is_polar": false, "nearest_neighbours_Å": {"Al–Al": 2.59, "Ta–Al": 2.83}, "neighbours": {"Ta": "6 Al (2 at 2.83, 2 at 2.91 and 2 at 2.96 Å) and 8 Ta (2 at 2.88, 4 at 2.93 and 2 at 3.58 Å)", "Al": "3 Al at 2.59 Å and 9 Ta (3 at 2.83, 3 at 2.91 and 3 at 2.96 Å) [icosahedron]"}, "lowest_mixture_of_other_formulas": [{"formula": "Ta2Al", "space_group": "P4_2/mnm", "share_of_atoms": 0.84, "formation_energy_eV_per_atom": -0.302, "structure_is_from": "the Materials Project"}, {"formula": "TaAl3", "space_group": "I4/mmm", "share_of_atoms": 0.16, "formation_energy_eV_per_atom": -0.369, "structure_is_from": "the Materials Project"}], "energy_above_that_mixture_meV_per_atom": 8}, "notes_on_the_results": {"notes": ["Learned potentials relaxed some other structures of this formula and put them higher, and DFT didn't calculate them, so one may still be lower. The nearest is in space group P4/mbm, and is estimated to lie about 20 meV per atom higher.", "The relaxed crystal is itself among the listed phases, one built by analogy with a form of Mg₃Al₂.", "No lower state came from starting with parallel spins."]}, "run_times": {"relaxation_and_ground_state": ["The learned potential PET-MAD, first guess at the structure, which DFT may not use (20 atoms): 10 s on 4 vCPUs (AMD EPYC).", "r²SCAN single point, 5 runs (20 atoms): from 11 s (5×5×5 k-mesh, light settings) to 21 s (256 k-points) on 4 vCPUs (AMD EPYC), summing to 86 s.", "r²SCAN relaxation (20 atoms, 108 k-points, 4 steps): 9 s on 16 vCPUs (AMD EPYC).", "r²SCAN single point with band energies (20 atoms, 128 k-points, bands at 48 k-points): 15 s on 16 vCPUs (AMD EPYC).", "r²SCAN single point with density of states (20 atoms, 54 k-points, 432-point k-mesh for the density of states): 19 s on 4 vCPUs (AMD EPYC).", "r²SCAN+SOC single point with density of states (20 atoms, 54 k-points, 432-point k-mesh for the density of states): 25 s on 16 vCPUs (AMD EPYC).", "Together these used 21 vCPU-minutes."]}}